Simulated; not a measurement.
{"material": "amorphous As₁₉S₇₃Te₈", "nominal_atomic_percent": {"As": 19.0, "S": 73.0, "Te": 8.0}, "how_its_cells_were_made": "A learned potential (a NEP) cooled 6 melts of about 100 atoms (starting temperature 1200 K) at 0.7 K/ps, under 0.3 GPa, and another, PET-MAD, annealed them. VASP, in r²SCAN+rVV10 without spin, then relaxed each glass's atoms and volume at 0 K. The melts were cooled under a load, which was chosen to bring six trial glasses near their measured densities. So fast a quench leaves more disorder than a real glass has, and the composition may really crystallise or unmix.", "cells": 6, "density": {"method": "The volume that VASP's r²SCAN+rVV10 gave after the learned potential's quench.", "known_error": "It was about 4% under the measured density in 32 chalcogenide glasses and films.", "g_per_cm3": 2.9}, "thermal_conductivity": {"method": "Calculated by the harmonic theory of Allen and Feldman, in r²SCAN+rVV10 without spin, by our plane-wave PAW DFT code. That relaxed each cell's atoms again at its volume, to 0.003 eV/Å, and found its force constants by perturbation theory, at 300 eV and Γ. They were interpolated to 4×4×4 wavevectors, with the long-ranged forces of the Born charges. Those forces are left out in cell 2, where the filled and empty levels at that k-point, which may be a defect's, lie within 0.5 eV, and the levels there are smeared by 0.05 eV. A mode's diffusivity sums its couplings to the others by the heat flux, and we gave that sum's delta function a Gaussian's standard deviation of 0.52 to 0.58 meV, which is four spacings of the lower half of the modes. The modes have Bose–Einstein statistics, and the structure is frozen at every temperature. Anharmonicity, the long free paths of sound waves, any electrons' heat and a film's interfaces are left out.", "known_error": "It usually reads low, and it failed its check on changes. For about 35 chalcogenide glasses and films at room temperature, it gave a median of about 0.75 of the measured value, and 0.6 to 1.15 for eight in ten. Most bulk selenides read about 0.7, as did Ge₂Sb₂Te₅, the best-measured film, while one laboratory's films and two Te-rich glasses mostly read high. It followed the changes among bulk Ge–Ga–Se glasses, but among like tellurides it did worse than assuming none. Other temperatures are unchecked, and many such glasses soften or crystallise below 600 K.", "numerical_tests": "In tests on about ten chalcogenide cells, another k-point moved the value at 300 K by up to 4%, and the recommended 500 eV by about 1% at most. Leaving out the Born charges' forces lowered it by 2 to 6%. VASP's force constants, with our own sum, gave 7% more in one cell. Twice the atoms moved GeSe₂'s by −1 ± 3%.", "at_300_k_w_per_m_k": 0.157, "its_standard_error_over_the_cells": 0.005, "by_cell_at_300_k_w_per_m_k": {"1": 0.171, "2": 0.148, "3": 0.172, "4": 0.157, "5": 0.148, "6": 0.146}, "thermal_diffusivity_at_300_k_mm2_per_s": 0.116, "by_temperature_w_per_m_k": {"100 K": 0.138, "150 K": 0.148, "200 K": 0.153, "250 K": 0.156, "300 K": 0.157, "400 K": 0.159, "500 K": 0.16, "600 K": 0.16}}, "minimum_thermal_conductivity": {"method": "Cahill and Pohl's formula, for comparison, with the speeds of sound from Voigt's averages of VASP's r²SCAN+rVV10 elastic constants. For those a learned potential proposed how the ions follow a strain.", "known_error": "It reads high. For about 35 chalcogenides, the value at 300 K was a median 1.3 times the measured one, and 1.1 to 2.1 for eight in ten. Such cells' Young's moduli average about 14% under the measured ones, so the speeds are probably a little low.", "longitudinal_and_transverse_speeds_km_per_s": [2.48, 1.32], "at_300_k_w_per_m_k": 0.31, "at_high_temperature_w_per_m_k": 0.31}, "thermodynamics": {"method": "Our harmonic sums over the same r²SCAN+rVV10 modes of our DFT code, at constant volume.", "known_error": "They weren't checked against measurements. They leave out anharmonicity, expansion, the glass transition and the configurational entropy.", "heat_capacity_j_per_g_k": {"100 K": 0.294, "150 K": 0.372, "200 K": 0.42, "250 K": 0.449, "300 K": 0.468, "400 K": 0.49, "500 K": 0.5, "600 K": 0.506}, "vibrational_entropy_at_300_k_j_per_k_and_mole_of_atoms": 34.7, "zero_point_energy_mev_per_atom": 38.0}, "vibrations": {"method": "Our sums over the same harmonic r²SCAN+rVV10 modes and Allen–Feldman diffusivities of our DFT code, with the cells pooled. A participation ratio is 1 where all atoms share a mode's energy equally.", "known_error": "They weren't checked against measurements. In four cells of various glasses, VASP's wavenumbers agreed within about 5 cm⁻¹ (root mean square). So small a cell describes the lowest band poorly, and overstates a localised mode's participation ratio.", "columns": ["per cent of the modes", "their mean diffusivity in mm²/s", "per cent of the conductivity at 300 K", "their mean participation ratio at Γ", "per cent of the infrared intensity at Γ, by the Born charges of cells 1, 3, 4, 5 and 6"], "by_wavenumber_per_cm": {"0 to 50": [12.9, 0.339, 41.9, 0.39, 1.2], "50 to 100": [18.3, 0.184, 32.1, 0.42, 4.4], "100 to 150": [14.4, 0.104, 14.0, 0.35, 6.5], "150 to 200": [11.4, 0.053, 5.5, 0.22, 9.0], "200 to 250": [6.9, 0.019, 1.1, 0.1, 7.2], "250 to 300": [6.1, 0.025, 1.2, 0.08, 26.7], "300 to 350": [11.0, 0.034, 2.9, 0.12, 25.7], "350 to 400": [8.1, 0.015, 0.9, 0.08, 11.4], "400 to 450": [3.9, 0.003, 0.1, 0.04, 3.3], "450 to 500": [5.8, 0.003, 0.1, 0.03, 3.5], "500 to 550": [1.2, 0.003, 0.0, 0.03, 1.1]}}, "dielectric_response": {"method": "Perturbation theory in r²SCAN+rVV10 by our DFT code, on one shifted k-point, with the ions' part from the harmonic modes at Γ. One soft mode can dominate that part in a cell, so these are medians over cells 1, 3, 4, 5 and 6.", "known_error": "These weren't checked against measurements, and defect levels in a quenched cell's gap can inflate them. In 99 chalcogenide cells the electronic constant was a median 6% above that of a method in VASP, and the static one 9%.", "electronic_dielectric_constant": 6.36, "static_dielectric_constant": 8.93, "mean_born_charges_e": {"As": 1.87, "S": -0.63, "Te": 1.48}}, "run_times": ["r²SCAN+rVV10 relaxation, perturbation theory with a field and Allen–Feldman sums in our DFT code, 5 runs (97 to 103 atoms): 550 to 721 s each on 16 vCPUs (AMD EPYC).", "r²SCAN+rVV10 relaxation, perturbation theory and Allen–Feldman sums in our DFT code (103 atoms): 644 s on 16 vCPUs (AMD EPYC)."]}